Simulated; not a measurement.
{"formula": "Rb2OsBr4Cl2", "space_group": "C2/m", "property": "Mössbauer parameters", "of": {"nucleus": "189Os"}, "method": {"name": "r²SCAN+rVV10", "program": "dft", "known_error": "These runs use the DFT code's usual PAW data, as the ground state did."}, "notes": ["The parameters are for atoms at rest. Velocities are for the γ ray of 36.2 keV. The coupling is eQVzz, for the ground level's tabulated quadrupole moment Q of +860 mb (Stone, IAEA, INDC(NDS)-0833, 2021).", "The hyperfine field rests on the calculated magnetic order, leaves out its orbital and dipolar parts, which can be as large, and isn't given as a value. It has hardly been tested at this nucleus, and may be several times off.", "The isomer shift is against a source of ¹⁸⁹Ir, from the density at the nucleus by a straight line that is fitted to the measured shifts of 5 sites. So few sites, none of them in an alloy, make the known error itself unsure, and three of them are complex ions, which we calculated in salts of our own choice. We haven't compared this nucleus's calculated couplings with measured ones.", "Spin–orbit coupling is left out, which can move the gradients at and beside Os. In our tests it moved some heavy elements' by next to nothing, and Bi's in Bi₂Se₃ by over half.", "The gradients are those of the magnetic state, whose order, uneven filling of the orbitals or slight distortion can give a site a gradient or an asymmetry that the structure's symmetry forbids.", "The gradient at Os depends on how its open d shell is filled, which spin–orbit coupling, left out here, can change. In our tests on four salts of Fe with nearly degenerate d orbitals, the splittings were mostly 1.6 to 3 times too large.", "The remaining notes are on the crystal's structure and ground state.", "Without a U, the gap in r²SCAN+rVV10 of a compound with moments on an open d shell can be several times too narrow.", "The magnetic orders were compared without spin–orbit coupling, which is strong on Os, and can change which is lowest.", "r²SCAN+rVV10 can choose the wrong magnetic order, or give one to a crystal that really has none."], "caution": "The crystal's structure or ground state is in some doubt; see the notes after the results.", "structure": {"cell": {"a": 12.26, "b": 7.265, "c": 6.121, "beta": 101.01}, "sites": [["Rb", "4i", 0.3522, 0, 0.2248], ["Os", "2a", 0, 0, 0], ["Br", "8j", 0.1049, 0.245, 0.2455], ["Cl", "4i", 0.1356, 0, 0.7874]], "relaxed_in": "r²SCAN+rVV10", "starting_structure": "a calculated one from the Alexandria database"}, "values": {"sites": {"Os": {"isomer_shift_mm_per_s": 1.01, "quadrupole_coupling_mm_per_s": 16.41, "Vzz_1e21_V_per_m2": 23.0, "asymmetry": 0.22, "Vzz_axis": "at 16° to its shortest bond (to Cl)", "contact_hyperfine_field_T": null}}}, "ground_state": {"method": "r²SCAN+rVV10", "program": "dft", "energy_above_hull_meV_per_atom": 31, "magnetic_order": "antiferromagnetic"}, "notes_on_the_results": {"notes": ["At Os the calculation gives a contact hyperfine field of size 50.8 T.", "By Löwdin's projections in the DFT code, Os's d orbitals hold 6.45 electrons, and dxy + dx²−y² − (dxz + dyz)/2 − dz² is +0.66, with z along the axis of Vzz. These counts move charge from anions to cations, so they compare only between sites with like neighbours, and to about 0.03 electron. A positive imbalance makes Vzz more positive, but uneven p orbitals, which aren't counted, often outweigh it.", "The remaining notes are on the crystal's structure and ground state.", "By the formula's charges, its Os has four 5d electrons, and in an octahedron spin–orbit coupling usually leaves such an ion with no moment (J = 0). So the real crystal may well have no moments on Os, and no order of them. In our tests K₂OsBr₆ and Ba₂YIrO₆ kept their moments even with the coupling, though both are really non-magnetic (Warzanowski et al., doi:10.1103/PhysRevB.108.125120, 2023; and Hammerath et al., arXiv:1707.06027, 2017)."]}, "run_times": {"this_property": ["r²SCAN+rVV10 single point with electric field gradients (18 atoms, 72 k-points, spin-polarised): 50 s on 4 vCPUs (Intel Xeon).", "r²SCAN+rVV10 single point (18 atoms, 72 k-points, spin-polarised): 34 s on 16 vCPUs (Intel Xeon).", "Together these used 12 vCPU-minutes."]}}